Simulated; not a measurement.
{"formula": "Li5SbSe4", "space_group": "Immm", "property": "spin–orbit splittings at the band edges", "method": {"name": "r²SCAN with spin–orbit coupling", "program": "dft", "known_error": "In our tests on 11 semiconductors with no atom heavier than tellurium, r²SCAN's split-off energies were typically 5% under the measured ones (in Carrier and Wei, arXiv:cond-mat/0403409), while its gaps are usually too narrow, and its spin splittings have had only one test against measurement (Sakano et al., arXiv:1205.3005)."}, "notes": ["The bands, and so the gap, were made self-consistent with spin–orbit coupling, with no atom moved.", "The crystal has an inversion, which with time reversal keeps every level twofold, so no band's spins are split.", "Coordinates of k are in the reciprocal axes of the conventional cell.", "The remaining notes are on the crystal's structure and ground state.", "The gap in r²SCAN is typically 20 to 30% too narrow, by our tests."], "structure": {"cell": {"a": 4.084, "b": 7.508, "c": 13.882}, "sites": [["Li", "2a", 0, 0, 0], ["Li", "8l", 0, 0.2059, 0.3207], ["Sb", "2d", 0.5, 0, 0.5], ["Se", "4h", 0, 0.2688, 0.5], ["Se", "4j", 0.5, 0, 0.2872]], "relaxed_in": "r²SCAN", "starting_structure": "a calculated one from the Alexandria database"}, "values": {"r²SCAN_gap_without_the_coupling_eV": 1.26, "r²SCAN_gap_with_the_coupling_eV": 1.21, "valence_top_at": "near k = (0.15, 0.51, 0.22)", "conduction_bottom_at": "zone-boundary point k = (0, 0.5, 0.5)", "valence_spin_splitting_meV": 0, "valence_spin_splitting_coefficient_α_eV_Å": 0, "conduction_spin_splitting_meV": 0, "conduction_spin_splitting_coefficient_α_eV_Å": 0}, "ground_state": {"method": "r²SCAN", "program": "dft", "energy_above_hull_meV_per_atom": 58, "magnetic_order": "none"}, "notes_on_the_results": {"notes": ["Without the coupling, neither edge is a threefold level that lies clear of the other bands, so no split-off energy is given."]}, "run_times": {"this_property": ["r²SCAN+SOC single point with band energies (10 atoms, 48 k-points, with a search for the band edges over many further k-points): 7 s on 16 vCPUs (AMD EPYC)."]}}